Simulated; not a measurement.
{"formula": "La6IrSb2", "space_group": "P-62m", "property": "orbital make-up of the electronic states", "method": {"name": "r²SCAN+rVV10, with Löwdin's projections of the states", "program": "our DFT code", "known_error": "In our tests on 61 crystals, our DFT code and VASP agreed within 0.05 eV on a centre and 1 point on a share nine times in ten, but another choice of orbitals often changes a share by 10 to 60% of itself, and typically moves a centre by 0.1 eV, or by 0.3 for an early metal's d and 0.7 for a metal's p."}, "notes": ["Our DFT code projects the states on free atoms' orbitals, made orthogonal by Löwdin's method, and our own script averages over energy, so counts and shares are approximate.", "A shell's centre is the mean energy of the middle 80% of its filled states, over all its element's atoms, and its marks are the means around their 10% and 90% points. Its count includes its share of the bonds, so a formally empty shell has one too.", "Energies are from the Fermi level, and states are counted down to −12 eV, or −17 for La 5d, Sb 5s and Sb 5p. A shell may have gaps between its marks, so its centre is a mean and needn't be a level. Weight in a distant band can pull a mark far out, and the centre too.", "Densities of states are of both spins, and are converged to about 5%, except beside narrow peaks and in dips. Those at the Fermi level are averaged over about 0.1 eV, so beside a steep edge they take in its tail.", "The rest of the states lies in shells that aren't named, such as most elements' outer s, or in no orbital, as between the atoms. Most metals' empty p shells aren't projected on, so their neighbours' counts and shares take in part of that weight.", "The d shell of La is wide enough to take in part of the neighbours' states, so its weight in the filled states and at the Fermi level can be too high.", "The f shell of La is empty in the free atom, so its count is mixed in from other states, and its weight in the filled states and at the Fermi level depends much on the projection.", "These states are calculated without spin–orbit coupling, which would split Ir 5d and Sb 5p.", "The remaining notes are on the crystal's structure and ground state.", "r²SCAN+rVV10 can give a metal moments that are too large, or that the real one lacks, and can choose the wrong order."], "caution": "The crystal's structure or ground state is in some doubt; see the notes after the results.", "structure": {"cell": {"a": 8.723, "c": 4.234}, "sites": [["La", "3f", 0.4086, 0, 0], ["La", "3g", 0.7616, 0, 0.5], ["Ir", "1a", 0, 0, 0], ["Sb", "2d", "1/3", "2/3", 0.5]], "relaxed_in": "r²SCAN+rVV10", "starting_structure": "a calculated one from the Alexandria database"}, "values": {"filled_shells": {"La 5d": {"electrons_per_atom": 2.2, "centre_eV": -1.74, "lower_mark_eV": -4.5, "upper_mark_eV": -0.2}, "La 4f": {"electrons_per_atom": 0.2, "centre_eV": -1.51, "lower_mark_eV": -3.2, "upper_mark_eV": -0.2}, "Ir 5d": {"electrons_per_atom": 7.9, "centre_eV": -2.65, "lower_mark_eV": -3.2, "upper_mark_eV": -2.0}, "Sb 5s": {"electrons_per_atom": 1.5, "centre_eV": -9.27, "lower_mark_eV": -9.5, "upper_mark_eV": -8.7}, "Sb 5p": {"electrons_per_atom": 3.6, "centre_eV": -2.59, "lower_mark_eV": -3.4, "upper_mark_eV": -1.4}}, "states_at_the_fermi_level_per_eV_per_atom": 0.85, "mean_states_per_eV_per_atom_in_ranges_from_the_fermi_level": {"−1.5 to 0 eV": 0.7, "−0.3 to 0 eV": 0.87, "0 to 0.3 eV": 0.91, "0 to 1.5 eV": 1.17}, "shares_at_the_fermi_level_percent": {"La 5d": 74, "La 4f": 7, "Sb 5p": 3, "Ir 5d": 3, "the rest": 13}, "states_at_the_fermi_level_per_eV_per_atom_of_its_element": {"La 5d": 0.95, "La 4f": 0.089, "Ir 5d": 0.23, "Sb 5s": 0.014, "Sb 5p": 0.12}}, "ground_state": {"method": "r²SCAN+rVV10", "program": "our DFT code", "energy_above_hull_meV_per_atom": 53, "magnetic_order": "ferromagnetic", "kind_of_order_is_decided_in_this_method": false}, "notes_on_the_results": {"notes": ["Within 1.5 eV of the Fermi level the density of states, per eV and atom and averaged over about 0.1 eV, is highest (1.79) at the upper end of that range. Within 1.5 eV of the Fermi level it is lowest (0.16) at −1.35 eV.", "The remaining notes are on the crystal's structure and ground state.", "The magnetic order is undecided, since the lowest states are too close to rank with confidence.", "In its magnetic order, a distortion strains the crystal by up to 0.6% and shifts atoms by up to 0.05 Å, which is averaged out in the structure that is given."]}, "run_times": {"this_property": ["Our DFT code, r²SCAN+rVV10 single point with density of states, 2 runs (9 atoms, 225 k-points, 1,296-point k-mesh for the density of states, spin-polarised): 3.0 to 3.9 min each on 16 vCPUs (AMD EPYC)."]}}